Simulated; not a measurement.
{"formula": "Ca5Cu2Ga", "space_group": "I4/mcm", "property": "electric field gradients and quadrupole couplings", "method": {"name": "r²SCAN", "program": "dft", "known_error": "In our tests on 74 crystals, 83 quadrupole couplings of various elements lay typically 10% from the measured ones, and within 25% four times in five, though small ones can be far off."}, "notes": ["The gradients are for atoms at rest. Vzz is the tensor's principal value of largest size. A coupling is the size of eQVzz/h, for the isotope's tabulated quadrupole moment Q (Stone, IAEA, INDC(NDS)-0833, 2021). A site's number counts its element's sites in the structure's order."], "caution": "Some of these results are doubtful; see the notes after them.", "structure": {"cell": {"a": 7.744, "c": 14.64}, "sites": [["Ca", "4c", 0, 0, 0], ["Ca", "16l", 0.175, 0.675, 0.143], ["Cu", "8h", 0.3906, 0.8906, 0], ["Ga", "4a", 0, 0, 0.25]], "relaxed_in": "r²SCAN", "starting_structure": "a calculated one from the Alexandria database"}, "values": {"sites": {"Ca1": {"Vzz_1e21_V_per_m2": 0.95, "asymmetry": 0.0, "isotope": "43Ca", "quadrupole_coupling_size_MHz": 0.935, "highest_NQR_line_MHz": 0.2}, "Ca2": {"Vzz_1e21_V_per_m2": 0.99, "asymmetry": 0.26, "isotope": "43Ca", "quadrupole_coupling_size_MHz": 0.975, "highest_NQR_line_MHz": 0.208}, "Cu": {"Vzz_1e21_V_per_m2": -2.31, "asymmetry": 0.47, "Vzz_axis": "at right angles to c (towards a neighbouring Cu)", "isotope": "63Cu", "quadrupole_coupling_size_MHz": 12.3, "highest_NQR_line_MHz": 6.37}, "Ga": {"Vzz_1e21_V_per_m2": 1.07, "asymmetry": 0.0, "isotope": "69Ga", "quadrupole_coupling_size_MHz": 4.44, "highest_NQR_line_MHz": 2.22}}}, "ground_state": {"method": "r²SCAN", "program": "dft", "energy_above_hull_meV_per_atom": 6, "magnetic_order": "none"}, "notes_on_the_results": {"notes": ["By Löwdin's projections, Cu's d orbitals hold 9.78 electrons, and dxy + dx²−y² − (dxz + dyz)/2 − dz² is +0.01, with z along the axis of Vzz. These counts move charge from anions to cations, so they compare only between sites with like neighbours, and to about 0.03 electron. A positive imbalance makes Vzz more positive, but uneven p orbitals, which aren't counted, often outweigh it.", "At Ca1, Ca2 and Ga, a coarser mesh of k-points may change the gradient by up to a quarter, or by 0.04 × 10²¹ V/m² where it is small."]}, "run_times": {"this_property": ["r²SCAN single point with electric field gradients (16 atoms, 432 k-points): 15 s on 16 vCPUs (AMD EPYC).", "r²SCAN single point with electric field gradients (16 atoms, 200 k-points): 27 s on 4 vCPUs (AMD EPYC).", "r²SCAN single point (16 atoms, 200 k-points): 55 s on 4 vCPUs (AMD EPYC).", "Together these used 9.5 vCPU-minutes."]}}